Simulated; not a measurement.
{"formula": "RhPtGe4", "space_group": "C2/c", "property": "optical response and colour of a metal", "method": {"name": "r²SCAN", "program": "dft", "known_error": "In our tests on 21 metals, its reflectance near 633 nm missed the measured one by 4 percentage points in the median, but by 19 to 28 in copper, TiN and AuAl₂, and in an earlier test by 38 in VN."}, "notes": ["The spectrum is that of independent particles, without local fields or spin–orbit coupling. The free electrons' damping isn't calculated, but taken as 0.1 eV. The transitions between bands are smeared by 0.1 eV, and their lifetimes, which would smooth peaks and dips, are left out.", "A reflectance is a flat surface's at normal incidence, and the colour is that of its mirror reflection in daylight. They and ε are means over polarisations. The film is free-standing and has that mean ε, and the sunlight is AM1.5G. The sphere is far smaller than the wavelength, and a value for a range is a mean over photon energy.", "The lowest plasmon is taken as the first energy at which ε₁ rises through zero with an ε₂ under 2, or under 5 if that zero is sharp. The strongest peak of energy loss can lie far higher. Over 8 eV ε₁ often grazes zero, so the plasmon can be many eV wide, and another zero could have counted. Its energy hasn't been tested against measurement."], "structure": {"cell": {"a": 7.926, "b": 13.569, "c": 5.52, "beta": 134.06}, "sites": [["Rh", "4e", 0, 0.0481, 0.25], ["Pt", "4e", 0, 0.698, 0.25], ["Ge", "8f", 0.183, 0.4512, 0.7342], ["Ge", "8f", 0.1901, 0.1946, 0.6179]], "relaxed_in": "r²SCAN", "starting_structure": "a calculated one from the Alexandria database"}, "values": {"unscreened_plasma_energy_of_free_electrons_eV": 3.82, "least_unscreened_plasma_energy_over_polarisations_eV": 3.55, "polarisation_of_plasmon_and_onset": "in the direction in which the crystal conducts best", "lowest_plasmon_eV": 18.66, "interband_onset_eV": null, "reflectance_percent": {"450 nm": 53, "550 nm": 54, "633 nm": 52, "650 nm": 52}, "permittivity_at_633_nm": {"ε1": 6.1, "ε2": 23}, "interband_ε2": {"0.5 eV": 45, "0.75 eV": 40, "1 eV": 31, "1.25 eV": 26, "1.5 eV": 23, "2 eV": 23, "3 eV": 18, "5 eV": 11}, "colour_CIELAB": {"L*": 78, "a*": -1, "b*": 1, "C*": 1}, "sunlight_absorbed_by_an_opaque_piece_percent": 44, "daylight_through_a_10_nm_film_percent": 19, "width_of_hyperbolic_range_eV": 0.0, "absorption_of_a_small_sphere_in_water_um2_per_um3": {"400 to 700 nm": 12, "700 to 1350 nm": 5.0}, "mean_interband_ε2_from_800_to_2500_nm": 32}, "ground_state": {"method": "r²SCAN", "program": "dft", "energy_above_hull_meV_per_atom": 99, "magnetic_order": "none"}, "notes_on_the_results": {"notes": ["The free electrons' plasma energy is 3.82 eV (4.1 at 27° from c, 3.8 at 17° from a and 3.5 along b). The plasmon is given for light polarised in the direction in which the crystal conducts best. That polarisation's ε₁ first rises through zero at 1.15 eV, but with an ε₂ of 27 that is too damped to count as a plasmon. The lowest zero that is sharp, or has little loss, is the plasmon at 18.66 eV.", "For light polarised in the direction in which the crystal conducts best, the ε₂ of the transitions between bands is already over 1 at 0.3 eV, the lowest energy that is looked at, so no onset is given. A clear window, in which it stays under 1 just above the plasmon, is looked for only where the plasmon lies under 5 eV.", "At 633 nm, depending on the polarisation, the reflectance runs from 50 to 54%, a contrast of 4 points.", "The absorption of a small sphere of it in water has no strong, clear peak between 0.5 and 5 eV, but rises to 50 μm² per μm³ by 5 eV. The sphere's plasmon needs ε₁ near −3.5 and a small ε₂.", "From 2.44 eV to 3.67 eV, ε₁ is negative for one polarisation and positive for another, and that is the widest of several such stretches. But to count as hyperbolic it has to be larger in size than ε₂ in both, and no such range is 0.05 eV wide. Within that stretch it comes nearest at 2.87 eV, where ε is −2.6 + 20i nearly perpendicular to the bc plane and 2.6 + 20i along b."]}, "run_times": {"this_property": ["r²SCAN single point with independent-particle optics (12 atoms, 288 k-points, 144-point k-mesh for the optics, 175 bands, k·p interpolation between the k-points): 37 s on 16 vCPUs (Intel Xeon)."]}}